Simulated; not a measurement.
{"formula": "La2RhPd3Sb4", "space_group": "P-4m2", "property": "Mössbauer parameters", "of": {"nucleus": "121Sb"}, "method": {"name": "r²SCAN", "program": "dft", "known_error": "In our tests its isomer shifts missed 16 measured ones by 0.5 mm/s on average, and its quadrupole couplings missed 83 measured ones of various elements, three of them Sb's, by 10% in the median."}, "notes": ["The parameters are for atoms at rest. Velocities are for the γ ray of 37.13 keV. The coupling is eQVzz, for the ground level's tabulated quadrupole moment Q of −543 mb (Stone, IAEA, INDC(NDS)-0833, 2021). A site's number counts its element's sites in the structure's order.", "The isomer shift is against InSb, from the density at the nucleus by a straight line that is fitted to the measured shifts of 16 sites. In our tests that line put InSb itself at +0.47 mm/s, and not at zero. How well it ranks similar crystals hasn't been tested.", "Spin–orbit coupling is left out, which can move the gradients at and beside Sb. In our tests it moved some heavy elements' by next to nothing, and Bi's in Bi₂Se₃ by over half."], "values": {"sites": {"Sb1": {"isomer_shift_mm_per_s": -0.46, "quadrupole_coupling_mm_per_s": 8.0, "Vzz_1e21_V_per_m2": -18.2, "asymmetry": 0, "Vzz_axis": "along c"}, "Sb2": {"isomer_shift_mm_per_s": -0.59, "quadrupole_coupling_mm_per_s": 8.48, "Vzz_1e21_V_per_m2": -19.3, "asymmetry": 0, "Vzz_axis": "along c"}, "Sb3": {"isomer_shift_mm_per_s": 1.99, "quadrupole_coupling_mm_per_s": 1.63, "Vzz_1e21_V_per_m2": -3.71, "asymmetry": 0.03, "Vzz_axis": "at right angles to c"}}, "mean_isomer_shift_mm_per_s": 0.73}, "structure": {"cell": {"a": 4.646, "c": 10.529}, "sites": [["La", "2g", 0, 0.5, 0.2397], ["Rh", "1a", 0, 0, 0], ["Pd", "1b", 0.5, 0.5, 0], ["Pd", "2g", 0, 0.5, 0.6277], ["Sb", "1c", 0.5, 0.5, 0.5], ["Sb", "1d", 0, 0, 0.5], ["Sb", "2g", 0, 0.5, 0.8754]], "relaxed_in": "r²SCAN", "starting_structure": "a calculated one from the Alexandria database"}, "ground_state": {"method": "r²SCAN", "program": "dft", "energy_above_hull_meV_per_atom": 46, "magnetic_order": "none"}, "notes_on_the_results": {"notes": ["By Löwdin's projections, Sb1's valence shell holds 1.64 s and 3.43 p electrons, of which the p orbital along the axis of Vzz holds 1.29 electrons, and the two across it 1.07 each on average; Sb2's valence shell holds 1.65 s and 3.43 p electrons, of which the p orbital along the axis of Vzz holds 1.29 electrons, and the two across it 1.07 each on average; Sb3's valence shell holds 1.51 s and 3.55 p electrons, of which the p orbital along the axis of Vzz holds 1.19 electrons, and the two across it 1.18 each on average. These counts move charge from anions to cations, so they compare only between sites with like neighbours, and to about 0.03 electron. In our tests such counts followed large changes of a gradient, but not always those of about 10%. In a few test crystals an s electron was worth about −19 mm/s of shift, and a p electron +1."]}, "run_times": {"this_property": ["r²SCAN single point with electric field gradients (10 atoms, 1,690 k-points): 30 s on 16 vCPUs (AMD EPYC).", "r²SCAN single point with electric field gradients (10 atoms, 784 k-points): 66 s on 4 vCPUs (AMD EPYC).", "r²SCAN single point (10 atoms, 384 k-points): 45 s on 4 vCPUs (AMD EPYC).", "Together these used 15 vCPU-minutes."]}}